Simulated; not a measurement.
{"formula": "Ba2PtAu3Ga4", "space_group": "P-4m2", "property": "optical response and colour of a metal", "method": {"name": "r²SCAN", "program": "dft", "known_error": "In our tests on 21 metals, its reflectance near 633 nm missed the measured one by 4 percentage points in the median, but by 19 to 28 in copper, TiN and AuAl₂, and in an earlier test by 38 in VN."}, "notes": ["The spectrum is that of independent particles, without local fields or spin–orbit coupling. The free electrons' damping isn't calculated, but taken as 0.1 eV. The transitions between bands are smeared by 0.1 eV, and their lifetimes, which would smooth peaks and dips, are left out.", "A reflectance is a flat surface's at normal incidence, and the colour is that of its mirror reflection in daylight. They and ε are means over polarisations. The film is free-standing and has that mean ε, and the sunlight is AM1.5G. The sphere is far smaller than the wavelength, and a value for a range is a mean over photon energy.", "r²SCAN puts the filled d bands of Au too high, so any transitions from them begin too low, in a true metal by some tenths of an eV.", "The lowest plasmon is taken as the first energy at which ε₁ rises through zero with an ε₂ under 2, or under 5 if that zero is sharp. The strongest peak of energy loss can lie far higher. Over 8 eV ε₁ often grazes zero, so the plasmon can be many eV wide, and another zero could have counted. Its energy hasn't been tested against measurement."], "values": {"unscreened_plasma_energy_of_free_electrons_eV": 4.49, "least_unscreened_plasma_energy_over_polarisations_eV": 3.2, "polarisation_of_plasmon_and_onset": "across c", "lowest_plasmon_eV": 11.02, "interband_onset_eV": null, "reflectance_percent": {"450 nm": 57, "550 nm": 69, "633 nm": 68, "650 nm": 68}, "permittivity_at_633_nm": {"ε1": -13, "ε2": 19}, "interband_ε2": {"0.5 eV": 60, "0.75 eV": 59, "1 eV": 39, "1.25 eV": 31, "1.5 eV": 25, "2 eV": 18, "3 eV": 6.1, "5 eV": 6.2}, "plasmonic_quality_−ε1/ε2_at_633_nm": 0.67, "colour_CIELAB": {"L*": 86, "a*": -2, "b*": 9, "C*": 10}, "sunlight_absorbed_by_an_opaque_piece_percent": 34, "daylight_through_a_10_nm_film_percent": 29, "width_of_hyperbolic_range_eV": 0.0, "absorption_of_a_small_sphere_in_water_um2_per_um3": {"400 to 700 nm": 24, "700 to 1350 nm": 4.6}, "mean_interband_ε2_from_800_to_2500_nm": 43}, "structure": {"cell": {"a": 4.621, "c": 10.47}, "sites": [["Ba", "2g", 0, 0.5, 0.2482], ["Pt", "1a", 0, 0, 0], ["Au", "1b", 0.5, 0.5, 0], ["Au", "2g", 0, 0.5, 0.6278], ["Ga", "1c", 0.5, 0.5, 0.5], ["Ga", "1d", 0, 0, 0.5], ["Ga", "2g", 0, 0.5, 0.8866]], "relaxed_in": "r²SCAN", "starting_structure": "a calculated one from the Alexandria database"}, "ground_state": {"method": "r²SCAN", "program": "dft", "energy_above_hull_meV_per_atom": 23, "magnetic_order": "none"}, "notes_on_the_results": {"notes": ["The free electrons' plasma energy is 4.49 eV (5.0 across c and 3.2 along c). The plasmon is given for light polarised across c, where the crystal conducts best. That polarisation's ε₁ first rises through zero at 4.34 eV, but with an ε₂ of 4.9 that is too damped to count as a plasmon. With such a loss a zero counts only if its width is under a fifth of its energy, and this one's width is more than that energy. The lowest zero that is sharp, or has little loss, is the plasmon at 11.02 eV.", "Up to 8 eV, the mean ε₂ of the transitions between bands has local peaks of 66 at 0.6 eV and 6.2 at 5.0 eV. For light polarised across c, the ε₂ of the transitions between bands is already over 1 at 0.3 eV, the lowest energy that is looked at, so no onset is given. A clear window, in which it stays under 1 just above the plasmon, is looked for only where the plasmon lies under 5 eV.", "At 633 nm, depending on the polarisation, it reflects 70% across c and 64% along c, a contrast of 6 points.", "Between 0.5 and 5 eV, a small sphere of it in water absorbs with its most prominent peak at 3.76 eV, where its cross-section for each volume is 67 μm² per μm³ and ε is −2.1 + 4.6i for the polarisation that absorbs most. The sphere's plasmon needs ε₁ near −3.5 and a small ε₂.", "From 3.19 eV to 4.33 eV, ε₁ is negative for one polarisation and positive for another, and that is the widest of several such stretches. But to count as hyperbolic it has to be larger in size than ε₂ in both, and no such range is 0.05 eV wide. Within that stretch it comes nearest at 3.86 eV, where ε is −1.5 + 4.5i across c and 1.8 + 5.4i along c."]}, "run_times": {"this_property": ["r²SCAN single point with independent-particle optics (10 atoms, 294 k-points, 147-point k-mesh for the optics, 156 bands, k·p interpolation between the k-points): 93 s on 4 vCPUs (AMD EPYC)."]}}